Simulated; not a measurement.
{"formula": "PuIClF", "space_group": "R3m", "property": "effective masses", "method": {"name": "r²SCAN+rVV10 without spin–orbit coupling or phonons, as the bare bands' conductivity masses, averaged over each edge's carriers at 300 K", "program": "The DFT code and BoltzTraP2 26.3.1"}, "notes": ["A carrier's mass is the harmonic mean over directions.", "The distance to the next band is the least at one k-point, among the states within 0.1 eV of the edge.", "The masses are averaged over magnetic domains.", "A density-of-states mass is that of one band with both spins which would hold as many carriers.", "The moments are held in their order, which a real crystal may have lost at 300 K. Another order, even of nearly the same energy, can halve or double a heavy mass.", "Values are capped at 50 mₑ. A heavier mass is only rough, and the interpolation's noise can make it far too light.", "In reality an actinide's 5f bands are much changed by spin–orbit coupling and by correlation, which are left out, so the figures for any edge that is made of them are only a rough guide.", "Coordinates of k are in the reciprocal axes of the conventional cell.", "The remaining notes are on the crystal's structure and ground state.", "A partly filled 5f shell has several states in r²SCAN, and a calculation can end in one that is up to 0.1 eV per atom above the lowest, with another gap and another ranking of the magnetic orders.", "r²SCAN puts the filled 5f levels of plutonium too high and the empty ones too low, so the real gap may be much wider than r²SCAN's, as it was by 1.5 to 2 eV in our tests of three dioxides.", "r²SCAN+rVV10 can choose the wrong magnetic order, or give one to a crystal that really has none."], "caution": "Some of these results are doubtful; see the notes after them.", "structure": {"cell": {"a": 4.147, "c": 21.117}, "sites": [["Pu", "3a", 0, 0, 0], ["I", "3a", 0, 0, 0.2278], ["Cl", "3a", 0, 0, 0.4124], ["F", "3a", 0, 0, 0.6663]], "relaxed_in": "r²SCAN+rVV10", "starting_structure": "a calculated one from the Alexandria database"}, "values": {"electron_mass_mₑ": 38, "electron_masses_by_direction_mₑ": {"in the ab plane": 32, "along c": "over 50"}, "electron_density_of_states_mass_mₑ": 17, "effective_density_of_conduction_states_at_300_K_per_cm3": 1.8e+21, "conduction_bottom_at": "near k = (0.23, 0, 1.49)", "distance_to_the_next_conduction_band_of_its_spin_eV": 0.06, "distance_to_the_conduction_bottom_of_the_other_spin_eV": 1.59, "hole_mass_mₑ": 19, "hole_masses_by_direction_mₑ": {"in the ab plane": 14, "along c": "over 50"}, "hole_density_of_states_mass_mₑ": 10, "effective_density_of_valence_states_at_300_K_per_cm3": 8.4e+20, "valence_top_at": "zone-boundary point k = (0.5, 0, 0.5)", "distance_to_the_next_valence_band_of_its_spin_eV": 0.2, "distance_to_the_valence_top_of_the_other_spin_eV": 0.94}, "ground_state": {"method": "r²SCAN+rVV10", "program": "dft", "energy_above_hull_meV_per_atom": 4, "magnetic_order": "ferromagnetic", "kind_of_order_is_decided_in_this_method": false}, "notes_on_the_results": {"notes": ["Electrons, whose edge lies at a point near k = (0.23, 0, 1.49): 31.8 mₑ in the ab plane and 66 along c, with a harmonic mean of 38.5. Their density-of-states mass, that of one band with both spins which would hold as many carriers as all their valleys do, is 17.0 mₑ. At the edge's own wavevector, the next band of its spin lies 0.19 eV higher. Among the states within 0.1 eV of the edge, that vertical distance falls to about 0.06 eV. The other spin's edge lies about 1.59 eV higher.", "Holes, whose edge lies at the zone-boundary point k = (0.5, 0, 0.5): 13.6 mₑ in the ab plane and 110 along c, with a harmonic mean of 19.2. Their density-of-states mass, that of one band with both spins which would hold as many carriers as all their valleys do, is 10.4 mₑ. At the edge's own wavevector, the next band of its spin lies 0.39 eV lower. Among the states within 0.1 eV of the edge, that vertical distance falls to about 0.20 eV. The other spin's edge lies about 0.94 eV lower.", "HSE06 puts the conduction bottom at zone-boundary point k = (0, 0.5, 1), so the electrons' masses may differ from these.", "HSE06 puts the valence top at zone-boundary point k = (0, 0, 1.5), so the holes' masses may differ from these.", "The gap of these bands, 0.61 eV, is well under HSE06's, 2.67, so their edges may be other states than the real ones, or have other shapes.", "The remaining notes are on the crystal's structure and ground state.", "The ground state's moments on plutonium are the spins alone, without the orbital moments that spin–orbit coupling brings. The real moments on plutonium, and their order, may be quite different, or they may vanish.", "The magnetic order is undecided, since the lowest states are too close to rank with confidence.", "A distortion to a lower symmetry strains the crystal by up to 0.5% and shifts atoms by up to 0.01 Å, which is averaged out in the structure that is given."], "on_the_method": {"known_error": "We have no test on magnets or on bands as narrow as its electrons' and holes', whose masses depend strongly on the functional, and whose real carriers often hop as small polarons."}}, "run_times": {"this_property": ["r²SCAN+rVV10 single point with band energies, 4 runs (4 atoms, 405 k-points, spin-polarised): from 33 s to 88 s (both of those: bands at 320 k-points) on 16 vCPUs, summing to 3.9 min.", "r²SCAN+rVV10 single point with band energies (4 atoms, 405 k-points, bands at 1 k-point, spin-polarised): 3.4 min on 4 vCPUs (Intel Xeon).", "BoltzTraP2, band interpolation and Boltzmann transport (4 atoms, 4 bands, 267 irreducible k-points): 6 s on 4 vCPUs (Intel Xeon).", "Together these used 76 vCPU-minutes."]}}